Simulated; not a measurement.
{"formula": "Co4AlSe8", "space_group": "F-43m", "property": "electric field gradients and quadrupole couplings", "method": {"name": "r²SCAN", "program": "dft", "known_error": "In our tests on 74 crystals, 83 quadrupole couplings of various elements lay typically 10% from the measured ones, and within 25% four times in five, though small ones can be far off."}, "notes": ["The gradients are for atoms at rest. Vzz is the tensor's principal value of largest size. A coupling is the size of eQVzz/h, for the isotope's tabulated quadrupole moment Q (Stone, IAEA, INDC(NDS)-0833, 2021). A site's number counts its element's sites in the structure's order."], "caution": "Some of these results are doubtful; see the notes after them.", "values": {"sites": {"Co": {"Vzz_1e21_V_per_m2": -1.7, "asymmetry": 0.0, "Vzz_axis": "along ⟨111⟩", "isotope": "59Co", "quadrupole_coupling_size_MHz": 17.3, "highest_NQR_line_MHz": 3.7}, "Al": {"Vzz_1e21_V_per_m2": 0.0}, "Se1": {"Vzz_1e21_V_per_m2": 7.83, "asymmetry": 0.0}, "Se2": {"Vzz_1e21_V_per_m2": -3.91, "asymmetry": 0.0}}}, "structure": {"cell": {"a": 10.051}, "sites": [["Co", "16e", 0.3792, 0.3792, 0.3792], ["Al", "4a", 0, 0, 0], ["Se", "16e", 0.1376, 0.1376, 0.1376], ["Se", "16e", 0.6115, 0.6115, 0.6115]], "relaxed_in": "r²SCAN", "starting_structure": "a guess, made by putting other elements into a known structure and scaling its cell"}, "ground_state": {"method": "r²SCAN", "program": "dft", "energy_above_hull_meV_per_atom": 43, "magnetic_order": "none"}, "notes_on_the_results": {"notes": ["Among the atoms of Co, Vzz lies along 4 different directions.", "By Löwdin's projections, Co's d orbitals hold 7.82 electrons, and dxy + dx²−y² − (dxz + dyz)/2 − dz² is −0.01, with z along the axis of Vzz. These counts move charge from anions to cations, so they compare only between sites with like neighbours, and to about 0.03 electron. A positive imbalance makes Vzz more positive, but uneven p orbitals, which aren't counted, often outweigh it.", "At Se1 and Se2, a coarser mesh of k-points may change the gradient by up to a quarter, or by 0.04 × 10²¹ V/m² where it is small.", "The remaining notes are on the crystal's structure and ground state.", "The ground state's Fermi level lies less than 0.1 eV below a gap of about 0.7 eV, with 1 hole between them for every 13 atoms."]}, "run_times": {"this_property": ["r²SCAN single point with electric field gradients, 2 runs (13 atoms): 26 s (7×7×7 k-mesh) and 40 s (9×9×9 k-mesh) on 4 vCPUs (Intel Xeon).", "r²SCAN single point (13 atoms, 7×7×7 k-mesh): 31 s on 4 vCPUs (Intel Xeon).", "Together these used 6.5 vCPU-minutes."]}}